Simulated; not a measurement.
{"pair": "Ti–In", "atomic_numbers": [22, 49], "series": ["Short-range repulsion between Ti and another atom", "Short-range repulsion between In and another atom"], "about": "The energy of two neutral atoms as they're pushed together, over that of the separate atoms in the same method. It sets how an ion scatters and slows in plasma etching, sputtering and implantation. Each value is that of the lowest electronic state found with the nuclei at rest. A real collision can be too fast to stay in that state, and can eject electrons, and in a solid the neighbours change the last few eV.", "method": "All-electron calculations in PySCF, spin-unrestricted, with scalar relativity (spin-free X2C), Gaussian nuclei, density fitting and no spin–orbit coupling. The basis is Dyall's uncontracted all-electron triple-zeta one, to which we added even-tempered diffuse functions, and d and f functions in its gaps. It has no counterpoise correction. Of the functionals, r²SCAN is the main one, and only ωB97M-V has a term for dispersion.", "search": "At each distance r²SCAN searched the spins and the numbers of filled σ, π, δ and φ orbitals, in the like double-zeta basis, with real orbitals and the symmetry C2v. It moved one electron at a time, tried the neighbouring distances' configurations and orbitals, and tried opposite spins on the two atoms. The other methods ranked up to twelve of its configurations within 2 eV of its lowest, in that basis. Its own lowest few and each of theirs were then run in the triple-zeta basis, where each method gives its lowest. They all start from r²SCAN's orbitals, so they can miss a state that it puts higher or lacks, as where Hartree–Fock would part the two spins further, or slide into another of the same symmetry. No solution's stability was tested, so one may be a saddle point, and too high. For each free atom, up to eight within 2 eV were run in every method. A d-block atom was also run from every high-spin filling of its s and d orbitals, and of their hybrids. Under about 100 eV, Hartree–Fock then made a like search of its own for the pair, and gives the lower of its two results. MP2 and CCSD(T) weren't run on that search's states.", "correlated_methods": "CCSD(T) is unrestricted MP2 in the triple-zeta basis, plus the difference between CCSD(T) and MP2 in the double-zeta one, without its highest empty orbitals. For the pair it's the lowest over the configurations that are lowest in r²SCAN, ωB97M-V or MP2. A run with an amplitude over 0.6 has broken down, and isn't counted, for the pair or for an atom. CCSD(T) also needs the same Hartree–Fock determinant in both bases. So under 100 eV it isn't given where a jump in the difference between their MP2 correlation energies suggests otherwise, as at about 0.2% of points. MP2 and CCSD(T) correlate the outer 33 of the 71 electrons, and are given only at distances where a gap still lies between those and the rest. In MP2 tests of four heavy pairs that freeze shallow shells, that raised the repulsion by up to 4% at 20 to 110 eV, and by up to 16% at a few eV.", "formulas": "ZBL, Kr–C and Molière aren't calculations of this pair. They're the general screened Coulomb formulas that simulators of sputtering and implantation use, with the last two on Firsov's screening length, as in SDTrimSP's manual (Mutzke et al., report IPP 2019-02).", "numerical_checks": "A sample of 89 pairs was searched again, about twice as widely. Atoms with open d shells are the hardest to search, and there is one such atom in 39 of those pairs, and two in 14. Of the sample's 1845 distances, the second search was over 0.05 eV lower at 5 (at worst by 0.08 eV, for Mg–La at 2.2 Å, or 4% of its energy of 2.11 eV), and the first at 4 (at worst by 0.12 eV, for Br–Zr at 2 Å, or 7.1% of its energy of -1.67 eV). At 24 test geometries of 12 pairs, a much finer grid, exact integrals on the same density, and dropping fewer nearly dependent functions each moved r²SCAN's repulsion by at most 0.004 eV, and at most 0.7%.", "lab_check": "This sort of pair hasn't been checked against measurements, which we have only for pairs of noble gases. Pairs of noble gases missed our check against 26 curves of 14 pairs, which were fitted to the scattering of fast beams between 1954 and 1974, and mostly come from one review (Leonas, Sov. Phys. Usp. 15, 266 (1973)). At the middles of those curves, from 0.4 to 78 eV, r²SCAN's closest approach is off by a mean 5.4% (the mark was 5%, the signed mean is +3.7% and the worst 13%), CCSD(T)'s by 5.4% and the ZBL formula's by 9.7%. In its changes between pairs, of a mean 0.61 Å, r²SCAN is off by 21% (the mark was a third), with the right sign in 219 of the 222 over 0.1 Å.", "doubts": ["CCSD(T) puts the free Ti atom's configuration that is lowest in r²SCAN 0.9 eV over another. So the two methods' curves end in unlike atoms, and r²SCAN's last few eV are less sure, as are the formulas' errors against them."], "free_atoms_in_r²SCAN": {"Ti": {"spin": 4, "highest_filled_level_eV": -2.77, "spin_in_other_methods": {"PBE0": 2, "ωB97M-V": 2, "Hartree–Fock": 2, "MP2": 2, "CCSD(T)": 2}}, "In": {"spin": 1, "highest_filled_level_eV": -3.06}}, "energies_eV": [{"distance_Å": 0.25, "r²SCAN": 11020.6, "LDA": 10993.6, "PBE0": 11015.2, "ωB97M-V": 11021.4, "Hartree–Fock": 11036.5, "ZBL": 11043.0, "Kr–C": 10739.9, "Molière": 10789.3}, {"distance_Å": 0.3, "r²SCAN": 7165.8, "LDA": 7144.8, "PBE0": 7161.4, "ωB97M-V": 7166.1, "Hartree–Fock": 7177.7, "MP2": 7171.0, "CCSD(T)": 7172.5, "ZBL": 7141.9, "Kr–C": 6981.7, "Molière": 7276.2}, {"distance_Å": 0.35, "r²SCAN": 4824.2, "LDA": 4807.5, "PBE0": 4821.2, "ωB97M-V": 4825.0, "Hartree–Fock": 4833.8, "MP2": 4827.8, "CCSD(T)": 4829.4, "ZBL": 4822.6, "Kr–C": 4727.4, "Molière": 5134.3}, {"distance_Å": 0.4, "r²SCAN": 3378.3, "LDA": 3363.9, "PBE0": 3376.0, "ωB97M-V": 3379.4, "Hartree–Fock": 3387.3, "MP2": 3381.8, "CCSD(T)": 3383.3, "ZBL": 3368.1, "Kr–C": 3302.5, "Molière": 3739.7}, {"distance_Å": 0.45, "r²SCAN": 2442.2, "LDA": 2429.4, "PBE0": 2440.3, "ωB97M-V": 2443.4, "Hartree–Fock": 2450.9, "MP2": 2445.8, "CCSD(T)": 2447.2, "ZBL": 2416.8, "Kr–C": 2365.6, "Molière": 2786.8}, {"distance_Å": 0.5, "r²SCAN": 1816.4, "LDA": 1805.3, "PBE0": 1815.1, "ωB97M-V": 1818.0, "Hartree–Fock": 1825.4, "MP2": 1820.1, "CCSD(T)": 1821.6, "ZBL": 1773.0, "Kr–C": 1730.1, "Molière": 2111.8}, {"distance_Å": 0.6, "r²SCAN": 1026.6, "LDA": 1017.7, "PBE0": 1025.4, "ωB97M-V": 1027.8, "Hartree–Fock": 1033.7, "MP2": 1028.3, "CCSD(T)": 1029.7, "ZBL": 1005.1, "Kr–C": 973.1, "Molière": 1256.6}, {"distance_Å": 0.7, "r²SCAN": 586.2, "LDA": 580.0, "PBE0": 585.5, "ωB97M-V": 587.5, "Hartree–Fock": 592.3, "MP2": 587.1, "CCSD(T)": 588.5, "ZBL": 600.4, "Kr–C": 576.6, "Molière": 772.5}, {"distance_Å": 0.8, "r²SCAN": 354.5, "LDA": 349.7, "PBE0": 354.2, "ωB97M-V": 355.8, "Hartree–Fock": 360.3, "MP2": 354.9, "CCSD(T)": 356.4, "ZBL": 372.8, "Kr–C": 355.3, "Molière": 485.6}, {"distance_Å": 0.9, "r²SCAN": 225.8, "LDA": 221.9, "PBE0": 225.7, "ωB97M-V": 227.0, "Hartree–Fock": 231.3, "MP2": 225.8, "CCSD(T)": 227.4, "ZBL": 238.6, "Kr–C": 225.4, "Molière": 310.2}, {"distance_Å": 1.0, "r²SCAN": 149.0, "LDA": 145.6, "PBE0": 149.0, "ωB97M-V": 150.1, "Hartree–Fock": 153.9, "MP2": 148.9, "CCSD(T)": 150.4, "ZBL": 156.5, "Kr–C": 146.2, "Molière": 200.7}, {"distance_Å": 1.1, "r²SCAN": 100.1, "LDA": 97.07, "PBE0": 100.1, "ωB97M-V": 101.1, "Hartree–Fock": 104.6, "MP2": 99.76, "CCSD(T)": 101.2, "ZBL": 104.9, "Kr–C": 96.44, "Molière": 131.2}, {"distance_Å": 1.2, "r²SCAN": 67.36, "LDA": 64.56, "PBE0": 67.47, "ωB97M-V": 68.43, "Hartree–Fock": 71.86, "MP2": 67.22, "CCSD(T)": 68.52, "ZBL": 71.58, "Kr–C": 64.46, "Molière": 86.48}, {"distance_Å": 1.3, "r²SCAN": 45.35, "LDA": 42.83, "PBE0": 45.55, "ωB97M-V": 46.41, "Hartree–Fock": 49.79, "MP2": 45.42, "CCSD(T)": 46.55, "ZBL": 49.7, "Kr–C": 43.53, "Molière": 57.4}, {"distance_Å": 1.4, "r²SCAN": 30.61, "LDA": 28.37, "PBE0": 30.87, "ωB97M-V": 31.64, "Hartree–Fock": 34.82, "MP2": 30.8, "CCSD(T)": 31.77, "ZBL": 35.04, "Kr–C": 29.63, "Molière": 38.32}, {"distance_Å": 1.5, "r²SCAN": 20.74, "LDA": 18.74, "PBE0": 21.03, "ωB97M-V": 21.69, "Hartree–Fock": 24.68, "MP2": 21.01, "CCSD(T)": 21.84, "ZBL": 25.07, "Kr–C": 20.31, "Molière": 25.72}, {"distance_Å": 1.6, "r²SCAN": 13.87, "LDA": 12.09, "PBE0": 14.27, "ωB97M-V": 14.84, "Hartree–Fock": 17.52, "MP2": 14.79, "CCSD(T)": 14.88, "ZBL": 18.16, "Kr–C": 14.0, "Molière": 17.34}, {"distance_Å": 1.8, "r²SCAN": 5.985, "LDA": 4.462, "PBE0": 6.283, "ωB97M-V": 6.888, "Hartree–Fock": 8.65, "MP2": 6.603, "CCSD(T)": 6.927, "ZBL": 9.876, "Kr–C": 6.734, "Molière": 7.968}, {"distance_Å": 2.0, "r²SCAN": 1.82, "LDA": 0.767, "PBE0": 2.096, "ωB97M-V": 2.767, "Hartree–Fock": 4.178, "MP2": 2.56, "CCSD(T)": 2.797, "ZBL": 5.585, "Kr–C": 3.285, "Molière": 3.708}, {"distance_Å": 2.2, "r²SCAN": -0.204, "LDA": -1.122, "PBE0": 0.074, "ωB97M-V": 0.772, "Hartree–Fock": 1.9, "MP2": 0.701, "CCSD(T)": 0.776, "ZBL": 3.259, "Kr–C": 1.62, "Molière": 1.743}, {"distance_Å": 2.4, "r²SCAN": -1.093, "LDA": -1.915, "PBE0": -0.802, "ωB97M-V": -0.094, "Hartree–Fock": 0.795, "MP2": -0.017, "CCSD(T)": -0.135, "ZBL": 1.949, "Kr–C": 0.806, "Molière": 0.826}], "closest_approach": {"about": "The turning point of a head-on collision with that energy in the centre-of-mass frame, by interpolating each method's energies.", "values": [{"energy_eV": 1, "distance_Å": {"r²SCAN": 2.064, "LDA": 1.982, "PBE0": 2.089, "ωB97M-V": 2.169, "Hartree–Fock": 2.349, "MP2": 2.157, "CCSD(T)": 2.17, "ZBL": 2.671, "Kr–C": 2.338, "Molière": 2.349}, "formulas'_errors_in_%_of_r²SCAN's_distance": {"ZBL": 29.4, "Kr–C": 13.3, "Molière": 13.8}, "of_the_methods_but_Hartree–Fock": {"spread_in_%_of_r²SCAN's_distance": 9.1, "against_ZBL": "all stop the atoms closer together"}}, {"energy_eV": 3, "distance_Å": {"r²SCAN": 1.928, "LDA": 1.864, "PBE0": 1.943, "ωB97M-V": 1.984, "Hartree–Fock": 2.086, "MP2": 1.97, "CCSD(T)": 1.986, "ZBL": 2.232, "Kr–C": 2.026, "Molière": 2.056}, "formulas'_errors_in_%_of_r²SCAN's_distance": {"ZBL": 15.8, "Kr–C": 5.1, "Molière": 6.6}, "of_the_methods_but_Hartree–Fock": {"spread_in_%_of_r²SCAN's_distance": 6.4, "against_ZBL": "all stop the atoms closer together"}}, {"energy_eV": 10, "distance_Å": {"r²SCAN": 1.681, "LDA": 1.642, "PBE0": 1.69, "ωB97M-V": 1.705, "Hartree–Fock": 1.759, "MP2": 1.701, "CCSD(T)": 1.706, "ZBL": 1.796, "Kr–C": 1.691, "Molière": 1.741}, "formulas'_errors_in_%_of_r²SCAN's_distance": {"ZBL": 6.8, "Kr–C": 0.6, "Molière": 3.6}, "of_the_methods_but_Hartree–Fock": {"spread_in_%_of_r²SCAN's_distance": 3.8, "against_ZBL": "all stop the atoms closer together"}}, {"energy_eV": 30, "distance_Å": {"r²SCAN": 1.405, "LDA": 1.386, "PBE0": 1.407, "ωB97M-V": 1.414, "Hartree–Fock": 1.443, "MP2": 1.407, "CCSD(T)": 1.415, "ZBL": 1.446, "Kr–C": 1.397, "Molière": 1.461}, "formulas'_errors_in_%_of_r²SCAN's_distance": {"ZBL": 2.9, "Kr–C": -0.6, "Molière": 4.0}, "of_the_methods_but_Hartree–Fock": {"spread_in_%_of_r²SCAN's_distance": 2.0, "against_ZBL": "all stop the atoms closer together"}}, {"energy_eV": 100, "distance_Å": {"r²SCAN": 1.1, "LDA": 1.093, "PBE0": 1.1, "ωB97M-V": 1.103, "Hartree–Fock": 1.112, "MP2": 1.099, "CCSD(T)": 1.103, "ZBL": 1.112, "Kr–C": 1.091, "Molière": 1.165}, "formulas'_errors_in_%_of_r²SCAN's_distance": {"ZBL": 1.1, "Kr–C": -0.8, "Molière": 5.9}, "of_the_methods_but_Hartree–Fock": {"spread_in_%_of_r²SCAN's_distance": 0.9, "against_ZBL": "all stop the atoms closer together"}}, {"energy_eV": 300, "distance_Å": {"r²SCAN": 0.836, "LDA": 0.833, "PBE0": 0.836, "ωB97M-V": 0.837, "Hartree–Fock": 0.84, "MP2": 0.836, "CCSD(T)": 0.837, "ZBL": 0.848, "Kr–C": 0.837, "Molière": 0.908}, "formulas'_errors_in_%_of_r²SCAN's_distance": {"ZBL": 1.4, "Kr–C": 0.1, "Molière": 8.6}, "of_the_methods_but_Hartree–Fock": {"spread_in_%_of_r²SCAN's_distance": 0.5, "against_ZBL": "all stop the atoms closer together"}}, {"energy_eV": 1000, "distance_Å": {"r²SCAN": 0.605, "LDA": 0.603, "PBE0": 0.604, "ωB97M-V": 0.605, "Hartree–Fock": 0.606, "MP2": 0.605, "CCSD(T)": 0.605, "ZBL": 0.601, "Kr–C": 0.595, "Molière": 0.646}, "formulas'_errors_in_%_of_r²SCAN's_distance": {"ZBL": -0.6, "Kr–C": -1.6, "Molière": 6.9}, "of_the_methods_but_Hartree–Fock": {"spread_in_%_of_r²SCAN's_distance": 0.3, "against_ZBL": "all stop the atoms farther apart"}}, {"energy_eV": 3000, "distance_Å": {"r²SCAN": 0.4178, "LDA": 0.4171, "PBE0": 0.4177, "ωB97M-V": 0.4178, "Hartree–Fock": 0.4182, "MP2": 0.418, "CCSD(T)": 0.418, "ZBL": 0.417, "Kr–C": 0.414, "Molière": 0.4372}, "formulas'_errors_in_%_of_r²SCAN's_distance": {"ZBL": -0.2, "Kr–C": -0.9, "Molière": 4.6}, "of_the_methods_but_Hartree–Fock": {"spread_in_%_of_r²SCAN's_distance": 0.2, "against_ZBL": "all stop the atoms farther apart"}}]}, "momentum_transfer_cross_section": {"about": "The classical scattering integral of 1 − cos θ over the impact area, at that energy in the centre-of-mass frame, by our own quadrature. A calculated curve counts only where it's positive, so the pair's attraction is left out. The nuclear stopping is the energy that the moving atom loses to one at rest, integrated over the impact area, and so is that area times half its loss in a head-on collision. It's for the elements' mean masses, and leaves out electronic stopping.", "values": [{"energy_eV": 100, "area_Å²": {"r²SCAN": 4.47, "LDA": 4.4, "PBE0": 4.47, "ωB97M-V": 4.49, "MP2": 4.46, "CCSD(T)": 4.5, "ZBL": 4.56, "Kr–C": 4.36, "Molière": 4.9}, "formulas'_errors_in_%_of_r²SCAN's_area": {"ZBL": 1.9, "Kr–C": -2.5, "Molière": 9.6}, "nuclear_stopping": {"Ti on In": {"energy_in_the_laboratory_eV": 142, "eV_Å²": {"r²SCAN": 263.0, "ZBL": 268.0}}, "In on Ti": {"energy_in_the_laboratory_eV": 340, "eV_Å²": {"r²SCAN": 631.0, "ZBL": 643.0}}}}, {"energy_eV": 300, "area_Å²": {"r²SCAN": 2.67, "LDA": 2.65, "PBE0": 2.67, "ωB97M-V": 2.67, "MP2": 2.66, "CCSD(T)": 2.68, "ZBL": 2.72, "Kr–C": 2.65, "Molière": 3.08}, "formulas'_errors_in_%_of_r²SCAN's_area": {"ZBL": 1.9, "Kr–C": -0.9, "Molière": 15.4}, "nuclear_stopping": {"Ti on In": {"energy_in_the_laboratory_eV": 425, "eV_Å²": {"r²SCAN": 471.0, "ZBL": 480.0}}, "In on Ti": {"energy_in_the_laboratory_eV": 1020, "eV_Å²": {"r²SCAN": 1130.0, "ZBL": 1150.0}}}}, {"energy_eV": 1000, "area_Å²": {"r²SCAN": 1.41, "LDA": 1.41, "PBE0": 1.41, "ωB97M-V": 1.41, "MP2": 1.41, "CCSD(T)": 1.41, "ZBL": 1.42, "Kr–C": 1.39, "Molière": 1.65}, "formulas'_errors_in_%_of_r²SCAN's_area": {"ZBL": 0.8, "Kr–C": -1.3, "Molière": 17.1}, "nuclear_stopping": {"Ti on In": {"energy_in_the_laboratory_eV": 1417, "eV_Å²": {"r²SCAN": 831.0, "ZBL": 838.0}}, "In on Ti": {"energy_in_the_laboratory_eV": 3399, "eV_Å²": {"r²SCAN": 1990.0, "ZBL": 2010.0}}}}, {"energy_eV": 3000, "area_Å²": {"r²SCAN": 0.726, "LDA": 0.723, "PBE0": 0.726, "ωB97M-V": 0.726, "MP2": 0.727, "CCSD(T)": 0.727, "ZBL": 0.717, "Kr–C": 0.706, "Molière": 0.814}, "formulas'_errors_in_%_of_r²SCAN's_area": {"ZBL": -1.2, "Kr–C": -2.8, "Molière": 12.1}, "nuclear_stopping": {"Ti on In": {"energy_in_the_laboratory_eV": 4251, "eV_Å²": {"r²SCAN": 1280.0, "ZBL": 1270.0}}, "In on Ti": {"energy_in_the_laboratory_eV": 10196, "eV_Å²": {"r²SCAN": 3080.0, "ZBL": 3040.0}}}}]}, "electronic_states": {"about": "In r²SCAN. The screening is the energy as a share of the bare nuclei's repulsion. The spin is the excess of electrons with one spin over those with the other, or 2S. Where S² is well over S(S + 1), the determinant mixes several spin states, and its spin needn't be the true ground state's. Other methods' spins are given where their lowest configuration's differs. A dipole is positive if the second atom's end is. The next configuration's energy is over the lowest's, and is given only where one that was run lies within 1 eV. It has to differ in its numbers of σ, π, δ or φ electrons, or of doubly filled orbitals.", "values": [{"distance_Å": 0.25, "screening": 0.177, "electrons": "28 σ, 29 π, 12 δ, 2 φ", "spin": 1, "S²": 1.29, "highest_filled_level_eV": -1.82, "dipole_D": 0.17, "spin_in_other_methods": {"Hartree–Fock": 3}, "next_configuration_eV": 0.63, "starts_tried": 22}, {"distance_Å": 0.3, "screening": 0.138, "electrons": "30 σ, 29 π, 12 δ", "spin": 1, "S²": 0.75, "highest_filled_level_eV": -3.29, "dipole_D": 1.77, "starts_tried": 14}, {"distance_Å": 0.35, "screening": 0.109, "electrons": "29 σ, 30 π, 12 δ", "spin": 3, "S²": 3.75, "highest_filled_level_eV": -4.43, "dipole_D": 1.53, "starts_tried": 14}, {"distance_Å": 0.4, "screening": 0.0871, "electrons": "29 σ, 30 π, 12 δ", "spin": 3, "S²": 3.75, "highest_filled_level_eV": -4.29, "dipole_D": 1.7, "next_configuration_eV": 0.83, "starts_tried": 11}, {"distance_Å": 0.45, "screening": 0.0708, "electrons": "29 σ, 30 π, 12 δ", "spin": 3, "S²": 3.76, "highest_filled_level_eV": -3.97, "dipole_D": 1.72, "next_configuration_eV": 0.45, "starts_tried": 14}, {"distance_Å": 0.5, "screening": 0.0585, "electrons": "29 σ, 30 π, 12 δ", "spin": 3, "S²": 3.76, "highest_filled_level_eV": -3.69, "dipole_D": -0.28, "next_configuration_eV": 0.28, "starts_tried": 15}, {"distance_Å": 0.6, "screening": 0.0397, "electrons": "30 σ, 30 π, 11 δ", "spin": 3, "S²": 3.77, "highest_filled_level_eV": -3.87, "dipole_D": -3.78, "spin_in_other_methods": {"LDA": 1, "ωB97M-V": 1, "MP2": 1}, "next_configuration_eV": 0.08, "starts_tried": 22}, {"distance_Å": 0.7, "screening": 0.0264, "electrons": "30 σ, 30 π, 11 δ", "spin": 3, "S²": 3.77, "highest_filled_level_eV": -3.43, "dipole_D": -2.82, "starts_tried": 26}, {"distance_Å": 0.8, "screening": 0.0183, "electrons": "30 σ, 30 π, 11 δ", "spin": 3, "S²": 3.77, "highest_filled_level_eV": -2.69, "dipole_D": -2.43, "next_configuration_eV": 0.67, "starts_tried": 27}, {"distance_Å": 0.9, "screening": 0.0131, "electrons": "30 σ, 30 π, 11 δ", "spin": 3, "S²": 3.77, "highest_filled_level_eV": -2.57, "dipole_D": -2.71, "spin_in_other_methods": {"Hartree–Fock": 5}, "next_configuration_eV": 0.27, "starts_tried": 27}, {"distance_Å": 1.0, "screening": 0.0096, "electrons": "30 σ, 30 π, 11 δ", "spin": 3, "S²": 3.77, "highest_filled_level_eV": -2.66, "dipole_D": -3.36, "spin_in_other_methods": {"Hartree–Fock": 5}, "next_configuration_eV": 0.17, "starts_tried": 23}, {"distance_Å": 1.1, "screening": 0.00709, "electrons": "31 σ, 30 π, 10 δ", "spin": 5, "S²": 8.76, "highest_filled_level_eV": -4.02, "dipole_D": -0.75, "spin_in_other_methods": {"ωB97M-V": 3}, "next_configuration_eV": 0.19, "starts_tried": 19}, {"distance_Å": 1.2, "screening": 0.00521, "electrons": "31 σ, 30 π, 10 δ", "spin": 5, "S²": 8.76, "highest_filled_level_eV": -4.09, "dipole_D": -1.47, "next_configuration_eV": 0.35, "starts_tried": 19}, {"distance_Å": 1.3, "screening": 0.0038, "electrons": "31 σ, 30 π, 10 δ", "spin": 5, "S²": 8.76, "highest_filled_level_eV": -4.05, "dipole_D": -1.86, "next_configuration_eV": 0.4, "starts_tried": 16}, {"distance_Å": 1.4, "screening": 0.00276, "electrons": "31 σ, 30 π, 10 δ", "spin": 5, "S²": 8.76, "highest_filled_level_eV": -4.01, "dipole_D": -2.03, "next_configuration_eV": 0.31, "starts_tried": 20}, {"distance_Å": 1.5, "screening": 0.002, "electrons": "31 σ, 30 π, 10 δ", "spin": 5, "S²": 8.76, "highest_filled_level_eV": -3.62, "dipole_D": -2.0, "spin_in_other_methods": {"LDA": 3, "ωB97M-V": 1}, "next_configuration_eV": 0.02, "starts_tried": 21}, {"distance_Å": 1.6, "screening": 0.00143, "electrons": "31 σ, 31 π, 9 δ", "spin": 3, "S²": 3.91, "highest_filled_level_eV": -3.77, "dipole_D": -2.48, "spin_in_other_methods": {"ωB97M-V": 1}, "next_configuration_eV": 0.24, "starts_tried": 22}, {"distance_Å": 1.8, "screening": 0.000694, "electrons": "31 σ, 31 π, 9 δ", "spin": 3, "S²": 3.97, "highest_filled_level_eV": -3.71, "dipole_D": -1.54, "spin_in_other_methods": {"LDA": 1, "PBE0": 5, "Hartree–Fock": 5, "MP2": 5}, "next_configuration_eV": 0.01, "starts_tried": 29}, {"distance_Å": 2.0, "screening": 0.000235, "electrons": "32 σ, 30 π, 9 δ", "spin": 5, "S²": 8.75, "highest_filled_level_eV": -3.83, "dipole_D": -1.84, "next_configuration_eV": 0.36, "starts_tried": 25}, {"distance_Å": 2.2, "screening": -2.89e-05, "electrons": "32 σ, 30 π, 9 δ", "spin": 5, "S²": 8.75, "highest_filled_level_eV": -3.83, "dipole_D": -2.32, "next_configuration_eV": 0.53, "starts_tried": 22}, {"distance_Å": 2.4, "screening": -0.000169, "electrons": "32 σ, 30 π, 9 δ", "spin": 5, "S²": 8.76, "highest_filled_level_eV": -3.76, "dipole_D": -2.63, "spin_in_other_methods": {"ωB97M-V": 3, "CCSD(T)": 3}, "next_configuration_eV": 0.42, "starts_tried": 31}]}, "convergence_with_the_basis": [{"distance_Å": 0.4, "r²SCAN_eV": {"double_zeta": 3417.8, "triple_zeta": 3378.3, "quadruple_zeta": 3372.8}, "triple_over_quadruple_in_%": 0.2}, {"distance_Å": 0.8, "r²SCAN_eV": {"double_zeta": 363.7, "triple_zeta": 354.5, "quadruple_zeta": 353.3}, "triple_over_quadruple_in_%": 0.4}, {"distance_Å": 1.4, "r²SCAN_eV": {"double_zeta": 30.91, "triple_zeta": 30.61, "quadruple_zeta": 30.55}, "triple_over_quadruple_in_%": 0.2}, {"distance_Å": 2.0, "r²SCAN_eV": {"double_zeta": 1.776, "triple_zeta": 1.82, "quadruple_zeta": 1.817}, "triple_over_quadruple_in_%": 0.2}], "against_VASP": {"about": "How close VASP's PAW files can come. These are other runs than those above: r²SCAN without spin and with Fermi smearing of 0.3 eV, for the pair and its atoms, so that both codes treat spin and occupations alike. The values are free energies. VASP had its PBE-made files, a cubic box of 11 Å and the stated cutoff. Its error is against PySCF with all electrons, and includes those of its frozen cores, its overlapping spheres, its cutoff and its box, and that of PySCF's basis. The box's reached 3.5% in tests with Cs, at 3 eV. VASP's error is given as a percentage only where the all-electron repulsion is over 3 eV. A null is a run that didn't converge or finish, as VASP's may not where its spheres overlap far.", "values": [{"distance_Å": 0.9, "all_electrons_eV": 225.2, "VASP_eV": {"Ti and In at 400 eV": 23.32, "Ti_pv and In_d at 400 eV": 109.3, "Ti_sv_GW and In_sv_GW at 900 eV": 281.4}, "error_in_%": {"Ti and In at 400 eV": -89.6, "Ti_pv and In_d at 400 eV": -51.5, "Ti_sv_GW and In_sv_GW at 900 eV": 24.9}}, {"distance_Å": 1.0, "all_electrons_eV": 148.5, "VASP_eV": {"Ti and In at 400 eV": 16.7, "Ti_pv and In_d at 400 eV": 68.03, "Ti_sv_GW and In_sv_GW at 900 eV": 172.8}, "error_in_%": {"Ti and In at 400 eV": -88.8, "Ti_pv and In_d at 400 eV": -54.2, "Ti_sv_GW and In_sv_GW at 900 eV": 16.4}}, {"distance_Å": 1.1, "all_electrons_eV": 99.67, "VASP_eV": {"Ti and In at 400 eV": 12.85, "Ti_pv and In_d at 400 eV": 46.34, "Ti_sv_GW and In_sv_GW at 900 eV": 108.0}, "error_in_%": {"Ti and In at 400 eV": -87.1, "Ti_pv and In_d at 400 eV": -53.5, "Ti_sv_GW and In_sv_GW at 900 eV": 8.4}}, {"distance_Å": 1.2, "all_electrons_eV": 67.31, "VASP_eV": {"Ti and In at 400 eV": 10.53, "Ti_pv and In_d at 400 eV": 34.19, "Ti_sv_GW and In_sv_GW at 900 eV": 69.66}, "error_in_%": {"Ti and In at 400 eV": -84.3, "Ti_pv and In_d at 400 eV": -49.2, "Ti_sv_GW and In_sv_GW at 900 eV": 3.5}}, {"distance_Å": 1.3, "all_electrons_eV": 45.33, "VASP_eV": {"Ti and In at 400 eV": 8.96, "Ti_pv and In_d at 400 eV": 26.67, "Ti_sv_GW and In_sv_GW at 900 eV": 45.92}, "error_in_%": {"Ti and In at 400 eV": -80.2, "Ti_pv and In_d at 400 eV": -41.2, "Ti_sv_GW and In_sv_GW at 900 eV": 1.3}}, {"distance_Å": 1.4, "all_electrons_eV": 30.33, "VASP_eV": {"Ti and In at 400 eV": 7.658, "Ti_pv and In_d at 400 eV": 21.12, "Ti_sv_GW and In_sv_GW at 900 eV": 30.48}, "error_in_%": {"Ti and In at 400 eV": -74.8, "Ti_pv and In_d at 400 eV": -30.4, "Ti_sv_GW and In_sv_GW at 900 eV": 0.5}}, {"distance_Å": 1.5, "all_electrons_eV": 20.13, "VASP_eV": {"Ti and In at 400 eV": 6.425, "Ti_pv and In_d at 400 eV": 16.3, "Ti_sv_GW and In_sv_GW at 900 eV": 20.17}, "error_in_%": {"Ti and In at 400 eV": -68.1, "Ti_pv and In_d at 400 eV": -19.0, "Ti_sv_GW and In_sv_GW at 900 eV": 0.2}}, {"distance_Å": 1.6, "all_electrons_eV": 13.21, "VASP_eV": {"Ti and In at 400 eV": 5.21, "Ti_pv and In_d at 400 eV": 11.91, "Ti_sv_GW and In_sv_GW at 900 eV": 13.22}, "error_in_%": {"Ti and In at 400 eV": -60.6, "Ti_pv and In_d at 400 eV": -9.9, "Ti_sv_GW and In_sv_GW at 900 eV": 0.1}}, {"distance_Å": 1.8, "all_electrons_eV": 5.287, "VASP_eV": {"Ti and In at 400 eV": 2.884, "Ti_pv and In_d at 400 eV": 5.305, "Ti_sv_GW and In_sv_GW at 900 eV": 5.288}, "error_in_%": {"Ti and In at 400 eV": -45.5, "Ti_pv and In_d at 400 eV": 0.3, "Ti_sv_GW and In_sv_GW at 900 eV": 0.0}}, {"distance_Å": 2.0, "all_electrons_eV": 1.564, "VASP_eV": {"Ti and In at 400 eV": 0.91, "Ti_pv and In_d at 400 eV": 1.656, "Ti_sv_GW and In_sv_GW at 900 eV": 1.566}}, {"distance_Å": 2.2, "all_electrons_eV": -0.194, "VASP_eV": {"Ti and In at 400 eV": -0.388, "Ti_pv and In_d at 400 eV": -0.136, "Ti_sv_GW and In_sv_GW at 900 eV": -0.185}}]}, "run_times": ["a free atom's levels in PySCF, in r²SCAN and then Hartree–Fock, to choose its frozen core, 2 runs (1 atoms): 3 to 5 s each on 16 vCPUs (AMD EPYC).", "all-electron runs of a free atom in PySCF: a search of its configurations in r²SCAN, and then LDA, PBE0, ωB97M-V, Hartree–Fock, MP2 and CCSD(T), 2 runs (1 atoms): 30 to 135 s each on 16 vCPUs (AMD EPYC, Intel Xeon).", "all-electron runs of the pair at each distance in PySCF: a search of its configurations in r²SCAN, and then LDA, PBE0, ωB97M-V, Hartree–Fock, MP2 and CCSD(T) (2 atoms): 6,075 s on 32 vCPUs (AMD EPYC).", "a search of the pair's configurations, in all-electron Hartree–Fock in PySCF (2 atoms): 3,778 s on 16 vCPUs (AMD EPYC).", "all-electron runs of a free atom in PySCF, from each high-spin filling of its s and d orbitals: r²SCAN, LDA, PBE0, ωB97M-V, Hartree–Fock, MP2 and CCSD(T) (1 atoms): 83 s on 16 vCPUs (Intel Xeon).", "all-electron r²SCAN single points without spin in PySCF, of the pair and its atoms (2 atoms): 205 s on 16 vCPUs (AMD EPYC)."]}